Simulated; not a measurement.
{"formula": "NaTlCu2F8", "space_group": "I422", "property": "magnetic ground state among collinear orders", "method": {"name": "r²SCAN+U (U = 3 eV on Cu)", "program": "dft", "known_error": "It can choose the wrong order, or give one to a crystal that really has none, and on three antiferromagnets of divalent Cu in our tests, r²SCAN with a U made the strongest coupling 1.3 to 1.9 times the measured one. Its competing phases and elements may have used any of our builds. Put on one zero, their energies agreed within 0.13 meV per atom in nine of ten, but about one magnetic run in fifty ended in another state."}, "notes": ["The moments are spins alone, and a site's is that within a sphere whose radius is about 0.4 of its atom's shortest bond.", "The values with spin–orbit coupling rest on a further run, with no atom moved and the spins started along c. All the others leave it out.", "In our tests on five chlorides and bromides, the gap in r²SCAN with a U was up to 1.5 eV too narrow. We have tested no fluoride, whose gap may be several eV too narrow.", "Where Cu is beyond divalent, the gap and the moments can be false: r²SCAN with a U gave both to LaCuO₃, whose films are paramagnetic metals (Wang et al., arXiv:2504.07369, 2025)."], "caution": "Some of these results are doubtful; see the notes after them.", "structure": {"cell": {"a": 5.324, "c": 10.22}, "sites": [["Na", "2a", 0, 0, 0], ["Tl", "2b", 0, 0, 0.5], ["Cu", "4d", 0, 0.5, 0.25], ["F", "16k", 0.1752, 0.3093, 0.6222]], "relaxed_in": "r²SCAN+U (U = 3 eV on Cu)", "starting_structure": "a calculated one, made by putting other elements into a structure from the Materials Project or the Crystallography Open Database and relaxing it with the learned potential PET-OMat"}, "values": {"magnetic_order": "antiferromagnetic", "kind_of_order_is_decided_in_this_method": true, "net_moment_μB_per_formula_unit": 0.0, "site_moments_μB": {"Cu": [0.79, -0.79], "F": [0.05, -0.05]}, "with_spin_orbit": {"sizes_of_spin_moments_μB": {"Cu": 0.79}}, "without_it_on_the_same_k_points": {"sizes_of_spin_moments_μB": {"Cu": 0.79}}, "list_of_orders": [{"order": "the ground state's order (spins opposed in none of the Cu–Cu pairs at 3.76 Å and all at 5.11 Å)", "energy_meV_per_magnetic_atom": -1.5}, {"order": "spins opposed in all of the Cu–Cu pairs at 3.76 Å and none at 5.11 Å", "energy_meV_per_magnetic_atom": -0.9}, {"order": "spins opposed in half of the Cu–Cu pairs at 3.76 Å and all at 5.11 Å", "energy_meV_per_magnetic_atom": -0.6}, {"order": "spins opposed in half of the Cu–Cu pairs at 3.76 Å and half at 5.11 Å", "energy_meV_per_magnetic_atom": -0.6}, {"order": "parallel spins", "energy_meV_per_magnetic_atom": 0}]}, "ground_state": {"method": "r²SCAN+U", "program": "dft", "energy_above_hull_meV_per_atom": 0}, "notes_on_the_results": {"notes": ["By their coarse meshes of k-points, the list's energies can be several meV off.", "Spins are parallel out to 3.76 Å, and opposed in all of the Cu–Cu pairs at 5.11 Å and in none at 5.32 Å. The spins form alternating (001) layers, 5.1 Å apart.", "This is the lowest state found from nine collinear starts. The list's distances and energies, per Cu, are from rougher runs with fewer k-points, on the structure relaxed from parallel spins. With the full k-points, and relaxed only where that promised a gain, this state lies 1.5 meV per Cu below parallel spins. Relaxing this order promised next to no gain, so its structure is the one to which the parallel start relaxed. The list leaves out further states, from −0.5 up.", "The electrons with a U may settle in several states, and this is the lowest that a search found in this cell."]}}